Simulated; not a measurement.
{"formula": "IrCu4Zn", "space_group": "Cmmm", "property": "plasma frequency and Fermi velocity", "method": {"name": "r²SCAN", "program": "The DFT code and BoltzTraP2 26.3.1", "known_error": "In our tests on 28 metals, its plasma frequencies missed the measured ones by 13% in the median and were mostly too high, most of all in the magnets Fe and FeSn, at 1.7 and 2.6 times the measured."}, "notes": ["BoltzTraP2 interpolated the bands from 440 irreducible k-points. The sums over the Fermi surface are at 300 K, without spin–orbit coupling. The plasma frequency is Drude's, unscreened. All electrons are taken to have one mean free path λ, which isn't calculated. Correlations that make electrons heavier are left out."], "values": {"plasma_frequency_eV": 5.27, "rms_fermi_velocity_1e5_m_per_s": 5.91, "resistivity_times_mean_free_path_1e-16_ohm_m2": 11.3, "lowest_plasma_frequency_eV": 5.05, "highest_plasma_frequency_eV": 5.39, "resistivity_times_mean_free_path_along_best_axis_1e-16_ohm_m2": 10.4, "resistivity_times_mean_free_path_along_worst_axis_1e-16_ohm_m2": 12.0}, "structure": {"cell": {"a": 3.698, "b": 10.914, "c": 3.646}, "sites": [["Ir", "2a", 0, 0, 0], ["Cu", "4i", 0, 0.328, 0], ["Cu", "4j", 0, 0.1704, 0.5], ["Zn", "2c", 0.5, 0, 0.5]], "relaxed_in": "r²SCAN", "starting_structure": "a calculated one from the Alexandria database"}, "ground_state": {"method": "r²SCAN", "program": "dft", "energy_above_hull_meV_per_atom": 44, "magnetic_order": "none"}, "notes_on_the_results": {"notes": ["The plasma frequency is 5.39 eV along a, 5.37 along c and 5.05 along b, with a root mean square of 5.27. On their own k-mesh, these sums have 0.37 states per eV and atom at the Fermi level.", "The resistivity times λ is 10.4 × 10⁻¹⁶ Ω m² along c, 11.6 along b and 12.0 along a, with a harmonic mean of 11.3."]}, "run_times": {"this_property": ["r²SCAN single point with band energies, 2 runs (6 atoms, 576 k-points): 16 s (bands at 170 k-points) and 21 s (bands at 320 k-points) on 4 vCPUs (AMD EPYC).", "r²SCAN single point with band energies (6 atoms, 576 k-points, bands at 440 k-points): 11 s on 16 vCPUs (AMD EPYC).", "BoltzTraP2, band interpolation and Boltzmann transport, 2 runs (6 atoms): 8 s (4 bands, 170 irreducible k-points) and 8 s (5 bands, 440 irreducible k-points) on 4 vCPUs (AMD EPYC).", "Together these used 6.5 vCPU-minutes."]}}